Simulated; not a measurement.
{"formula": "Nb3TeI6Br", "space_group": "P3m1", "property": "relaxed structure and formation energy", "method": {"name": "r²SCAN+rVV10", "program": "our DFT code", "known_error": "On layered crystals in our tests, it missed measured formation enthalpies by 0.08 eV per atom and volumes by 1.9% on average. Its competing phases and elements may have used any of our builds. Put on one zero, their energies agreed within 0.13 meV per atom in nine of ten, but about one magnetic run in fifty ended in another state."}, "notes": ["A learned potential took the relaxation's first steps, and DFT finished it. No distortion of lower symmetry was looked for, except any that an order of spins or orbitals brings, so the crystal may be unstable against one.", "The values with spin–orbit coupling rest on a further run, with no atom moved. All the others leave it out. In our tests on six compounds, our DFT code and VASP differed by 0.01 eV per atom on average in the coupling's effect on the formation energy.", "The hull is built from a list of measured and predicted phases of these elements, in the same method. Most of those were relaxed by a learned potential and then loosely by DFT, which in a few left the potential's cell as it was.", "In our tests the cohesive energies of 22 transition metals missed by 0.4 eV per atom on average, and a compound carries its elements' errors in proportion.", "A label such as I1 counts that element's sites, in the structure's order.", "The formation energy is relative to bcc Nb, trigonal Te, solid I₂ and solid Br₂.", "Our list of phases has no other structure of this formula, so none was compared."], "caution": "Some of these results are doubtful; see the notes after them.", "values": {"formation_energy_eV_per_atom": -0.714, "energy_above_hull_meV_per_atom": 23, "cohesive_energy_eV_per_atom": 3.72, "band_gap_eV": 0.62, "gap_is_direct": true, "least_direct_gap_eV": 0.62, "density_g_per_cm3": 5.96, "volume_Å3_per_atom": 31.62, "magnetic_order": "none", "formation_energy_with_spin_orbit_eV_per_atom": -0.701, "band_gap_with_spin_orbit_eV": 0.56, "least_direct_gap_with_spin_orbit_eV": 0.56, "dimensions_of_bonding": 2, "is_polar": true, "nearest_neighbours_Å": {"Nb–Te": 2.7, "Nb–I": 2.75, "Nb–Br": 2.93}, "neighbours": {"Nb": "1 Te at 2.70 Å, 4 I (2 at 2.75 and 2 at 2.90 Å), 1 Br at 2.93 Å and 2 Nb at 3.04 Å [NbTeI₄Br octahedron, angles 77 to 111°]", "Te": "3 Nb at 2.70 Å", "I1": "2 Nb at 2.90 Å (103° apart)", "I2": "2 Nb at 2.75 Å (67° apart)", "Br": "3 Nb at 2.93 Å"}, "lowest_mixture_of_other_formulas": [{"formula": "Nb3TeI7", "space_group": "P6_3mc", "share_of_atoms": 0.667, "formation_energy_eV_per_atom": -0.676, "structure_is_from": "the Materials Project"}, {"formula": "Nb3TeI4Br3", "space_group": "P3m1", "share_of_atoms": 0.333, "formation_energy_eV_per_atom": -0.857, "structure_is_from": "our own calculations"}], "energy_above_that_mixture_meV_per_atom": 23}, "structure": {"cell": {"a": 7.591, "c": 6.969}, "sites": [["Nb", "3d", 0.1336, 0.8664, 0], ["Te", "1a", 0, 0, 0.2949], ["I", "3d", 0.5015, 0.4985, 0.2247], ["I", "3d", 0.8301, 0.1699, 0.7355], ["Br", "1b", "1/3", "2/3", 0.8124]], "relaxed_in": "r²SCAN+rVV10", "before_relaxation": {"source": "a calculated one, made by putting other elements into a structure from the Materials Project or the Crystallography Open Database and relaxing it with the learned potential PET-OMat", "space_group": "P3m1", "cell": {"a": 7.661, "c": 7.807}, "sites": [["Nb", "3d", 0.1342, 0.8658, 0], ["Te", "1a", 0, 0, 0.2662], ["I", "3d", 0.5021, 0.4979, 0.1978], ["I", "3d", 0.8336, 0.1664, 0.7592], ["Br", "1b", "1/3", "2/3", 0.8299]]}}, "repeats": [{"of": "relaxation and ground state", "report": ["VASP relaxed Nb₃TeI₆Br again in r²SCAN+rVV10, from our DFT code's structure but with its own starting spins, with VASP's own PAW files and energies of the elements. Our DFT code's values are in brackets.", "It has space group P3m1, with a = 7.598 Å (7.591 Å), c = 6.985 Å (6.969 Å), and no atom shifted by more than 0.005 Å within the cell.", "Formation energy: −0.710 eV per atom (−0.714).", "Volume: 31.75 Å³ per atom (31.62).", "Gap: 0.62 eV (0.62)."], "run_times": {"this_calculation": ["The learned potential PET-OMat, finite-difference Hessian to precondition DFT's relaxation, 2 runs (11 atoms): 6 to 12 s each on 4 vCPUs."]}}], "notes_on_the_results": {"notes": ["With a gap as narrow as this crystal's, r²SCAN+rVV10 can put the wrong valley lowest, as it does in Ge.", "Through its 1 Te, 4 I and 1 Br, Nb shares edges with 4 Nb.", "The strongest bonds, judged by their lengths, form layers, and the shortest contact between those is Te–I at 3.80 Å.", "No lower state came from starting with parallel or opposed spins.", "The band gap is direct, at Γ.", "Spin–orbit coupling changes the gap by at most a third, and on average narrows the direct gaps by under a third of the least one, so the bands are taken not to be inverted by it.", "At its size, the gap in r²SCAN+rVV10 is typically 20 to 40% too narrow, by our tests, and can be under half the real one."]}, "run_times": {"relaxation_and_ground_state": ["The learned potential PET-MAD, first guess at the structure, which DFT may not use (11 atoms): 15 s on 4 vCPUs (AMD EPYC).", "Our DFT code, r²SCAN+rVV10 single point, 4 runs (11 atoms): from 12 s (48 k-points) to 35 s (3×3×3 k-mesh, spin-polarised) on 4 vCPUs (Intel Xeon), summing to 93 s.", "Our DFT code, r²SCAN+rVV10 single point (11 atoms, 48 k-points, spin-polarised, light settings): 14 s on 16 vCPUs (Intel Xeon).", "Our DFT code, r²SCAN+rVV10 relaxation, 2 runs (11 atoms): 14 s (150 k-points, 2 steps) and 29 s (4×4×4 k-mesh, 8 steps) on 16 vCPUs (Intel Xeon).", "Our DFT code, r²SCAN+rVV10 single point with band energies (11 atoms, 80 k-points, bands at 51 k-points): 21 s on 16 vCPUs (Intel Xeon).", "Our DFT code, r²SCAN+rVV10 single point with band energies (11 atoms, 80 k-points, bands at 10 k-points): 30 s on 4 vCPUs (Intel Xeon).", "Our DFT code, r²SCAN+rVV10+SOC single point with band energies, 2 runs (11 atoms, 48 k-points): 29 s (bands at 7 k-points) and 29 s (with a search for the band edges over many further k-points) on 16 vCPUs.", "Together these used 45 vCPU-minutes."]}}